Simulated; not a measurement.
{"formula": "CeB4O6(OH)2Cl", "space_group": "Cc", "property": "infrared spectrum", "method": {"name": "r²SCAN+U (U = 1 eV on Ce), from the harmonic vibrations at Γ and the Born charges, with those charges from Berry phases, and with the electronic permittivity in HSE06", "program": "dft", "known_error": "In our tests of r²SCAN on 200 measured infrared and Raman lines of 41 crystals, half of the frequencies were within 1.6% and nine in ten within 7%, soft ones worst, but no intensity was compared with a measurement; none of those tests was on a magnet."}, "notes": ["In our tests HSE06's electronic permittivity was 5% below the measured one in MnO, and 7 to 25% below PBEsol+U's in four oxides.", "By symmetry, the optical modes are 46A′ + 47A″, seen in both Raman and infrared spectra.", "Only a few kinds of bond are examined in naming a mode's motion, so it may also stretch others.", "The lines are at their harmonic, transverse frequencies. Stability away from Γ wasn't calculated. Intensities are areas, averaged over directions and for a mole of the formula as it's written. A relative one has the largest as 100. Brackets give the direction of the field that is absorbed. Only the main shares of the kinetic energy are given.", "Harmonic stretches of bonds to H lie several per cent above the real ones.", "The remaining notes are on the crystal's structure and ground state.", "In our tests on UO₂, CeO₂ and CeF₃, the gap in r²SCAN+U was about 1 to 3 eV too narrow (against the measured gaps in Chen and Kaltsoyannis, J. Phys. Chem. C 126, 11426, 2022; Lukens et al., Chemical Science, 2023; and Itoh et al., Journal of Luminescence, 2009).", "r²SCAN+U can choose the wrong magnetic order, or give one to a crystal that really has none."], "caution": "The crystal's structure or ground state is in some doubt; see the notes after the results.", "values": {"infrared_active_lines": 93, "strongest_line_cm-1": 1392, "its_intensity_km_per_mol": 1804, "total_intensity_km_per_mol": 13763, "highest_polar_longitudinal_frequency_cm-1": 3652, "lines": [{"frequency_cm-1": 73, "symmetry": "A″ (∥ b)", "relative_intensity": 0, "raman_active": true, "kinetic_energy": "O 42%, Ce 33%"}, {"frequency_cm-1": 78, "symmetry": "A′ (⊥ b)", "relative_intensity": 0, "raman_active": true, "kinetic_energy": "Ce 48%, O 36%"}, {"frequency_cm-1": 104, "symmetry": "A″ (∥ b)", "relative_intensity": 0, "raman_active": true, "kinetic_energy": "Ce 44%, Cl 38%, O 15%"}, {"frequency_cm-1": 112, "symmetry": "A′ (⊥ b)", "relative_intensity": 0, "raman_active": true, "kinetic_energy": "Cl 74%"}, {"frequency_cm-1": 115, "symmetry": "A″ (∥ b)", "relative_intensity": 1, "raman_active": true, "kinetic_energy": "Cl 43%, O 34%"}, {"frequency_cm-1": 122, "symmetry": "A′ (⊥ b)", "relative_intensity": 4, "raman_active": true, "kinetic_energy": "O 47%, Ce 30%, Cl 15%"}, {"frequency_cm-1": 135, "symmetry": "A′ (⊥ b)", "relative_intensity": 5, "raman_active": true, "kinetic_energy": "O 47%, Ce 33%"}, {"frequency_cm-1": 144, "symmetry": "A″ (∥ b)", "relative_intensity": 3, "raman_active": true, "kinetic_energy": "Ce 68%, Cl 17%"}, {"frequency_cm-1": 149, "symmetry": "A′ (⊥ b)", "relative_intensity": 8, "raman_active": true, "kinetic_energy": "O 49%, Ce 39%"}, {"frequency_cm-1": 149, "symmetry": "A″ (∥ b)", "relative_intensity": 2, "raman_active": true, "kinetic_energy": "O 61%, Ce 23%"}, {"frequency_cm-1": 154, "symmetry": "A′ (⊥ b)", "relative_intensity": 3, "raman_active": true, "kinetic_energy": "O 44%, Ce 31%, Cl 15%"}, {"frequency_cm-1": 155, "symmetry": "A″ (∥ b)", "relative_intensity": 0, "raman_active": true, "kinetic_energy": "O 62%, Cl 18%, B 17%"}, {"frequency_cm-1": 161, "symmetry": "A′ (⊥ b)", "relative_intensity": 1, "raman_active": true, "kinetic_energy": "O 47%, Cl 42%"}, {"frequency_cm-1": 162, "symmetry": "A″ (∥ b)", "relative_intensity": 0, "raman_active": true, "kinetic_energy": "O 77%"}, {"frequency_cm-1": 165, "symmetry": "A″ (∥ b)", "relative_intensity": 2, "raman_active": true, "kinetic_energy": "O 53%, Ce 35%"}, {"frequency_cm-1": 179, "symmetry": "A″ (∥ b)", "relative_intensity": 0, "raman_active": true, "kinetic_energy": "Cl 56%, O 20%, Ce 18%"}, {"frequency_cm-1": 187, "symmetry": "A′ (⊥ b)", "relative_intensity": 0, "raman_active": true, "kinetic_energy": "O 82%"}, {"frequency_cm-1": 192, "symmetry": "A′ (⊥ b)", "relative_intensity": 0, "raman_active": true, "kinetic_energy": "O 51%, Cl 35%"}, {"frequency_cm-1": 192, "symmetry": "A″ (∥ b)", "relative_intensity": 1, "raman_active": true, "kinetic_energy": "O 64%, Cl 16%"}, {"frequency_cm-1": 210, "symmetry": "A′ (⊥ b)", "relative_intensity": 4, "raman_active": true, "kinetic_energy": "O 49%, Cl 40%"}, {"frequency_cm-1": 215, "symmetry": "A″ (∥ b)", "relative_intensity": 0, "raman_active": true, "kinetic_energy": "O 63%, Cl 27%"}, {"frequency_cm-1": 239, "symmetry": "A″ (∥ b)", "relative_intensity": 0, "raman_active": true, "kinetic_energy": "O 60%, Cl 30%"}, {"frequency_cm-1": 242, "symmetry": "A′ (⊥ b)", "relative_intensity": 2, "raman_active": true, "kinetic_energy": "O 57%, Cl 34%"}, {"frequency_cm-1": 261, "symmetry": "A′ (⊥ b)", "relative_intensity": 0, "raman_active": true, "kinetic_energy": "O 87%"}, {"frequency_cm-1": 273, "symmetry": "A″ (∥ b)", "relative_intensity": 0, "raman_active": true, "kinetic_energy": "O 78%, Cl 15%"}, {"frequency_cm-1": 298, "symmetry": "A′ (⊥ b)", "relative_intensity": 0, "raman_active": true, "kinetic_energy": "O 75%"}, {"frequency_cm-1": 313, "symmetry": "A″ (∥ b)", "relative_intensity": 0, "raman_active": true, "kinetic_energy": "O 76%"}, {"frequency_cm-1": 360, "symmetry": "A′ (⊥ b)", "relative_intensity": 0, "raman_active": true, "kinetic_energy": "O 90%"}, {"frequency_cm-1": 362, "symmetry": "A″ (∥ b)", "relative_intensity": 0, "raman_active": true, "kinetic_energy": "O 90%"}, {"frequency_cm-1": 375, "symmetry": "A″ (∥ b)", "relative_intensity": 0, "raman_active": true, "kinetic_energy": "O 87%"}, {"frequency_cm-1": 376, "symmetry": "A′ (⊥ b)", "relative_intensity": 0, "raman_active": true, "kinetic_energy": "O 90%"}, {"frequency_cm-1": 399, "symmetry": "A′ (⊥ b)", "relative_intensity": 1, "raman_active": true, "kinetic_energy": "O 73%"}, {"frequency_cm-1": 404, "symmetry": "A″ (∥ b)", "relative_intensity": 0, "raman_active": true, "kinetic_energy": "O 83%"}, {"frequency_cm-1": 426, "symmetry": "A′ (⊥ b)", "relative_intensity": 5, "raman_active": true, "kinetic_energy": "O 54%, H 34%"}, {"frequency_cm-1": 429, "symmetry": "A″ (∥ b)", "relative_intensity": 0, "raman_active": true, "kinetic_energy": "H 53%, O 39%"}, {"frequency_cm-1": 440, "symmetry": "A″ (∥ b)", "relative_intensity": 0, "raman_active": true, "kinetic_energy": "O 73%, B 16%"}, {"frequency_cm-1": 440, "symmetry": "A′ (⊥ b)", "relative_intensity": 0, "raman_active": true, "kinetic_energy": "O 75%"}, {"frequency_cm-1": 481, "symmetry": "A″ (∥ b)", "relative_intensity": 0, "raman_active": true, "kinetic_energy": "O 70%, H 16%"}, {"frequency_cm-1": 492, "symmetry": "A′ (⊥ b)", "relative_intensity": 3, "raman_active": true, "kinetic_energy": "O 66%, H 23%"}, {"frequency_cm-1": 510, "symmetry": "A′ (⊥ b)", "relative_intensity": 0, "raman_active": true, "kinetic_energy": "O 67%, H 19%"}, {"frequency_cm-1": 512, "symmetry": "A″ (∥ b)", "relative_intensity": 2, "raman_active": true, "kinetic_energy": "O 76%"}, {"frequency_cm-1": 543, "symmetry": "A″ (∥ b)", "relative_intensity": 1, "raman_active": true, "kinetic_energy": "O 80%"}, {"frequency_cm-1": 550, "symmetry": "A′ (⊥ b)", "relative_intensity": 0, "raman_active": true, "kinetic_energy": "O 83%"}, {"frequency_cm-1": 581, "symmetry": "A′ (⊥ b)", "relative_intensity": 0, "raman_active": true, "kinetic_energy": "O 69%, B 21%"}, {"frequency_cm-1": 586, "symmetry": "A″ (∥ b)", "relative_intensity": 0, "raman_active": true, "kinetic_energy": "O 68%, B 20%"}, {"frequency_cm-1": 606, "symmetry": "A″ (∥ b)", "relative_intensity": 0, "raman_active": true, "kinetic_energy": "O 51%, B 31%, H 18%"}, {"frequency_cm-1": 607, "symmetry": "A′ (⊥ b)", "relative_intensity": 2, "raman_active": true, "kinetic_energy": "O 57%, B 33%"}, {"frequency_cm-1": 616, "symmetry": "A″ (∥ b)", "relative_intensity": 0, "raman_active": true, "kinetic_energy": "O 55%, B 28%, H 17%"}, {"frequency_cm-1": 616, "symmetry": "A′ (⊥ b)", "relative_intensity": 4, "raman_active": true, "kinetic_energy": "O 50%, B 28%, H 22%"}, {"frequency_cm-1": 638, "symmetry": "A′ (⊥ b)", "relative_intensity": 2, "raman_active": true, "kinetic_energy": "O 47%, B 39%"}, {"frequency_cm-1": 640, "symmetry": "A″ (∥ b)", "relative_intensity": 8, "raman_active": true, "kinetic_energy": "O 54%, B 27%, H 18%"}, {"frequency_cm-1": 657, "symmetry": "A′ (⊥ b)", "relative_intensity": 6, "raman_active": true, "kinetic_energy": "B 42%, O 42%, H 15%"}, {"frequency_cm-1": 667, "symmetry": "A″ (∥ b)", "relative_intensity": 9, "raman_active": true, "kinetic_energy": "O 57%, B 43%"}, {"frequency_cm-1": 668, "symmetry": "A′ (⊥ b)", "relative_intensity": 1, "raman_active": true, "kinetic_energy": "O 60%, B 23%, H 17%"}, {"frequency_cm-1": 674, "symmetry": "A″ (∥ b)", "relative_intensity": 0, "raman_active": true, "kinetic_energy": "O 39%, B 32%, H 29%"}, {"frequency_cm-1": 725, "symmetry": "A′ (⊥ b)", "relative_intensity": 3, "raman_active": true, "kinetic_energy": "O 53%, B 45%"}, {"frequency_cm-1": 734, "symmetry": "A″ (∥ b)", "relative_intensity": 1, "raman_active": true, "kinetic_energy": "O 53%, B 46%"}, {"frequency_cm-1": 755, "symmetry": "A″ (∥ b)", "relative_intensity": 3, "raman_active": true, "kinetic_energy": "O 82%, B 16%"}, {"frequency_cm-1": 760, "symmetry": "A′ (⊥ b)", "relative_intensity": 8, "raman_active": true, "kinetic_energy": "O 81%, B 17%"}, {"frequency_cm-1": 806, "symmetry": "A″ (∥ b)", "relative_intensity": 0, "raman_active": true, "kinetic_energy": "O 75%, B 24%", "motion": "stretches B–O"}, {"frequency_cm-1": 812, "symmetry": "A′ (⊥ b)", "relative_intensity": 3, "raman_active": true, "kinetic_energy": "O 75%, B 24%"}, {"frequency_cm-1": 861, "symmetry": "A′ (⊥ b)", "relative_intensity": 17, "raman_active": true, "kinetic_energy": "O 53%, B 42%", "motion": "stretches B–O"}, {"frequency_cm-1": 865, "symmetry": "A″ (∥ b)", "relative_intensity": 24, "raman_active": true, "kinetic_energy": "O 50%, B 45%", "motion": "stretches B–O"}, {"frequency_cm-1": 884, "symmetry": "A′ (⊥ b)", "relative_intensity": 10, "raman_active": true, "kinetic_energy": "B 65%, O 32%", "motion": "stretches B–O"}, {"frequency_cm-1": 888, "symmetry": "A″ (∥ b)", "relative_intensity": 3, "raman_active": true, "kinetic_energy": "B 60%, O 34%", "motion": "stretches B–O"}, {"frequency_cm-1": 923, "symmetry": "A′ (⊥ b)", "relative_intensity": 3, "raman_active": true, "kinetic_energy": "O 57%, B 42%", "motion": "stretches B–O"}, {"frequency_cm-1": 927, "symmetry": "A″ (∥ b)", "relative_intensity": 12, "raman_active": true, "kinetic_energy": "O 63%, B 36%", "motion": "stretches B–O"}, {"frequency_cm-1": 950, "symmetry": "A″ (∥ b)", "relative_intensity": 3, "raman_active": true, "kinetic_energy": "B 63%, O 35%", "motion": "stretches B–O"}, {"frequency_cm-1": 958, "symmetry": "A′ (⊥ b)", "relative_intensity": 32, "raman_active": true, "kinetic_energy": "B 62%, O 37%", "motion": "stretches B–O"}, {"frequency_cm-1": 977, "symmetry": "A′ (⊥ b)", "relative_intensity": 72, "raman_active": true, "kinetic_energy": "B 57%, O 43%", "motion": "stretches B–O"}, {"frequency_cm-1": 1004, "symmetry": "A′ (⊥ b)", "relative_intensity": 51, "raman_active": true, "kinetic_energy": "B 40%, O 37%, H 23%", "motion": "stretches B–O"}, {"frequency_cm-1": 1004, "symmetry": "A″ (∥ b)", "relative_intensity": 0, "raman_active": true, "kinetic_energy": "O 47%, B 43%", "motion": "stretches B–O"}, {"frequency_cm-1": 1035, "symmetry": "A″ (∥ b)", "relative_intensity": 50, "raman_active": true, "kinetic_energy": "O 51%, B 37%", "motion": "stretches B–O"}, {"frequency_cm-1": 1046, "symmetry": "A′ (⊥ b)", "relative_intensity": 6, "raman_active": true, "kinetic_energy": "O 45%, B 40%", "motion": "stretches B–O"}, {"frequency_cm-1": 1089, "symmetry": "A″ (∥ b)", "relative_intensity": 8, "raman_active": true, "kinetic_energy": "B 53%, O 46%", "motion": "stretches B–O"}, {"frequency_cm-1": 1093, "symmetry": "A′ (⊥ b)", "relative_intensity": 49, "raman_active": true, "kinetic_energy": "O 58%, B 34%", "motion": "stretches B–O"}, {"frequency_cm-1": 1113, "symmetry": "A″ (∥ b)", "relative_intensity": 2, "raman_active": true, "kinetic_energy": "B 49%, O 32%, H 18%", "motion": "stretches B–O"}, {"frequency_cm-1": 1151, "symmetry": "A″ (∥ b)", "relative_intensity": 8, "raman_active": true, "kinetic_energy": "H 67%, B 20%", "motion": "turns OH groups"}, {"frequency_cm-1": 1158, "symmetry": "A′ (⊥ b)", "relative_intensity": 3, "raman_active": true, "kinetic_energy": "H 72%, B 17%", "motion": "turns OH groups"}, {"frequency_cm-1": 1229, "symmetry": "A″ (∥ b)", "relative_intensity": 0, "raman_active": true, "kinetic_energy": "H 48%, B 39%"}, {"frequency_cm-1": 1249, "symmetry": "A′ (⊥ b)", "relative_intensity": 7, "raman_active": true, "kinetic_energy": "B 44%, H 43%", "motion": "stretches B–O"}, {"frequency_cm-1": 1299, "symmetry": "A′ (⊥ b)", "relative_intensity": 76, "raman_active": true, "kinetic_energy": "B 63%, O 35%", "motion": "stretches B–O"}, {"frequency_cm-1": 1300, "symmetry": "A″ (∥ b)", "relative_intensity": 1, "raman_active": true, "kinetic_energy": "B 61%, O 37%", "motion": "stretches B–O"}, {"frequency_cm-1": 1359, "symmetry": "A′ (⊥ b)", "relative_intensity": 2, "raman_active": true, "kinetic_energy": "B 73%, O 26%", "motion": "stretches B–O"}, {"frequency_cm-1": 1361, "symmetry": "A″ (∥ b)", "relative_intensity": 0, "raman_active": true, "kinetic_energy": "B 72%, O 26%", "motion": "stretches B–O"}, {"frequency_cm-1": 1388, "symmetry": "A′ (⊥ b)", "relative_intensity": 0, "raman_active": true, "kinetic_energy": "B 75%, O 25%", "motion": "stretches B–O"}, {"frequency_cm-1": 1392, "symmetry": "A″ (∥ b)", "relative_intensity": 100, "raman_active": true, "kinetic_energy": "B 74%, O 25%", "motion": "stretches B–O"}, {"frequency_cm-1": 1422, "symmetry": "A′ (⊥ b)", "relative_intensity": 21, "raman_active": true, "kinetic_energy": "B 68%, O 31%", "motion": "stretches B–O"}, {"frequency_cm-1": 1426, "symmetry": "A″ (∥ b)", "relative_intensity": 14, "raman_active": true, "kinetic_energy": "B 68%, O 30%", "motion": "stretches B–O"}, {"frequency_cm-1": 3625, "symmetry": "A′ (⊥ b)", "relative_intensity": 17, "raman_active": true, "kinetic_energy": "H 94%", "motion": "stretches O–H"}, {"frequency_cm-1": 3625, "symmetry": "A″ (∥ b)", "relative_intensity": 15, "raman_active": true, "kinetic_energy": "H 94%", "motion": "stretches O–H"}, {"frequency_cm-1": 3644, "symmetry": "A′ (⊥ b)", "relative_intensity": 24, "raman_active": true, "kinetic_energy": "H 94%", "motion": "stretches O–H"}, {"frequency_cm-1": 3645, "symmetry": "A″ (∥ b)", "relative_intensity": 21, "raman_active": true, "kinetic_energy": "H 94%", "motion": "stretches O–H"}]}, "structure": {"cell": {"a": 6.514, "b": 11.227, "c": 9.753, "beta": 105.06}, "sites": [["Ce", "4a", 0, 0.2058, 0], ["H", "4a", 0.0647, -0.008, 0.1945], ["H", "4a", 0.198, 0.2072, 0.657], ["B", "4a", 0.1538, 0.0955, 0.3708], ["B", "4a", 0.3134, 0.4459, 0.9194], ["B", "4a", 0.3996, 0.2435, 0.8476], ["B", "4a", 0.4702, 0.0333, 0.9374], ["O", "4a", 0.0162, 0.0161, 0.4306], ["O", "4a", 0.1102, 0.0736, 0.2161], ["O", "4a", 0.1159, 0.2179, 0.3995], ["O", "4a", 0.1872, 0.4631, 0.4506], ["O", "4a", 0.2457, 0.3346, 0.8773], ["O", "4a", 0.3487, 0.2233, 0.6936], ["O", "4a", 0.3534, 0.1352, 0.9205], ["O", "4a", 0.3786, 0.0748, 0.442], ["Cl", "4a", 0.3639, 0.3243, 0.193]], "relaxed_in": "r²SCAN+U (U = 1 eV on Ce)", "starting_structure": "a measured one from the Crystallography Open Database"}, "ground_state": {"method": "r²SCAN+U", "program": "dft", "energy_above_hull_meV_per_atom": 0, "magnetic_order": "ferromagnetic", "kind_of_order_is_decided_in_this_method": false}, "notes_on_the_results": {"notes": ["The Born charges, as means over directions and each element's atoms, are 4.13 for Ce, 0.51 for H, 2.37 for B, −1.68 for O and −1.23 for Cl. A line's dipole needn't follow from the mean Born charges, since their principal values run from 0.32 to 0.85 for H, from 0.73 to 3.20 for B, from −2.82 to −0.66 for O and from −1.80 to −0.71 for Cl.", "The remaining notes are on the crystal's structure and ground state.", "The magnetic order is undecided, since the lowest states are too close to rank with confidence."]}, "run_times": {"this_property": ["r²SCAN+U finite-difference Γ-point phonons with their ground state (32 atoms, 45 k-points, spin-polarised): 2.6 h on 16 vCPUs (Intel Xeon).", "r²SCAN+U single point with Berry-phase polarisation, 97 runs (32 atoms, 75 k-points, spin-polarised): 3.8 to 10 min each on 16 vCPUs, summing to 10 h.", "HSE06 single point (32 atoms, 12 k-points, spin-polarised): 16 min on 16 vCPUs (Intel Xeon).", "HSE06 DFPT permittivity and Born charges with their ground state (32 atoms, 12 k-points, spin-polarised): 34 min on 32 vCPUs (Intel Xeon).", "Together these used 225 vCPU-hours."]}}